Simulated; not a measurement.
{"formula": "Cs2Hg3Ge2S8", "space_group": "P-1", "property": "lattice thermal conductivity", "of": {"temperature_K": 600}, "method": {"name": "the phonons' Boltzmann equation with three-phonon, four-phonon and isotope scattering, and wave-like tunnelling between branches, on forces from r²SCAN+rVV10", "program": "The DFT code, phono3py 4.13 and FourPhonon 1.3, with our own scripts for the force constants", "known_error": "In our tests near 300 K, some in PBEsol, crystals that were too anharmonic for this method or had imaginary modes came out at 0.3 to 4 times the measured value."}, "notes": ["The crystal is taken as perfectly ordered, and any mixing of its elements on one kind of site, as in a solid solution, would usually lower the conductivity, and greatly if their masses differ widely.", "An element's sites are numbered in the order in which the structure lists them.", "Wavevectors q are in the reciprocal axes of the conventional cell.", "The values leave out spin–orbit coupling.", "The remaining notes are on the crystal's structure and ground state.", "The gap in r²SCAN+rVV10 is typically 20 to 30% too narrow, by our tests."], "caution": "Some of these results are doubtful; see the notes after them.", "structure": {"cell": {"a": 6.601, "b": 7.812, "c": 9.03, "alpha": 107.9, "beta": 91.8, "gamma": 108.33}, "sites": [["Cs", "2i", 0.3938, 0.5414, 0.7546], ["Hg", "1a", 0, 0, 0], ["Hg", "2i", 0.1929, 0.9265, 0.6171], ["Ge", "2i", 0.2335, 0.8355, 0.2357], ["S", "2i", -0.0007, 0.7037, 0.0122], ["S", "2i", 0.1663, 0.647, 0.3815], ["S", "2i", 0.2159, 0.1187, 0.3722], ["S", "2i", 0.4487, 0.1372, 0.8488]], "relaxed_in": "r²SCAN+rVV10", "starting_structure": "a calculated one from the Materials Cloud three-dimensional crystals database, as copied in the data set Massive Atomic Diversity"}, "values": {"conductivity_W_per_m_K": null}, "ground_state": {"method": "r²SCAN+rVV10", "program": "dft", "energy_above_hull_meV_per_atom": 0, "magnetic_order": "none"}, "notes_on_the_results": {"notes": ["The conductivity isn't settled, since at 600 K the calculated widths of its phonons are on average 14.3% of their frequencies, and we trust this perturbation theory only up to 8%. Without four-phonon scattering, whose calculated rates are unsure once they are so high, the mean width would be 7.4%. The fitted force constants give no imaginary phonon.", "The solution itself came to 0.30 W/(m K), as a mean over directions. That and the figures below may be far off, and count as no values. In our tests, crystals that were too anharmonic mostly came out at 0.4 to 0.9 times their measured conductivities, but CuI at 4 times. The force constants were fitted to the forces in 142 randomly displaced supercells, with Born charges found by perturbation theory with r²SCAN.", "By direction, the solution came to 0.32 W/(m K) along a, 0.30 along b and 0.29 along c, and its principal values are 0.25, 0.30 and 0.34. The lowest lies 48° from the normal to b and c.", "The heat capacity is 1.46 MJ/(m³ K). In displacements as large as classical thermal motion's, the cubic forces are 28% of the harmonic ones. The strongest bonds set that figure, which says little of a loosely held atom. Over all the modes, most of which carry little heat, the phonons' widths are on average 14.3% of their frequencies, and would be 7.4% without four-phonon scattering. Four-phonon collisions make 37% of the scattering of those that carry the heat.", "Half of the heat is carried by phonons below 19 cm⁻¹, and nine tenths below 96, in a spectrum that reaches 405 and whose widest gap runs from 185 to 223. Half is carried by free paths of over 4.3 nm, in modes that hold 0.51% of the heat capacity. Half is carried by phonons that are faster than 1.3 km/s, and half by those that live longer than 3.2 ps. These medians follow whichever modes still carry the heat, so more scattering can raise them.", "By frequency, in steps of 50 cm⁻¹ from zero, the shares of the heat are 83, 8, 3, 1, 0, 0 and 2%, with 4% above 350. By branch, counted from the lowest at each wavevector, the first 6 carry 24, 27, 20, 3, 3 and 2%, and the other 39 together 22%.", "These are the 8 modes with the largest shares of the heat on this mesh of 567 wavevectors, each with its number of equivalent wavevectors, its frequency, speed and lifetime, and their joint share: branch 1 at q = (0, 0, 1/7), ×2, 6 cm⁻¹, 1.7 km/s, 20 ps, 2.8%; branch 1 at q = (0, 1/9, −1/7), ×2, 7 cm⁻¹, 1.7 km/s, 18 ps, 2.8%; branch 3 at q = (0, 0, 1/7), ×2, 14 cm⁻¹, 2.6 km/s, 7.6 ps, 2.6%; branch 2 at q = (0, 1/9, −1/7), ×2, 8 cm⁻¹, 1.7 km/s, 17 ps, 2.5%; branch 3 at q = (0, 1/9, 0), ×2, 12 cm⁻¹, 2.1 km/s, 11 ps, 2.2%; branch 2 at q = (1/9, 0, 0), ×2, 9 cm⁻¹, 1.7 km/s, 13 ps, 2.1%; branch 3 at q = (1/9, 0, 0), ×2, 18 cm⁻¹, 2.8 km/s, 5.1 ps, 2.1%; branch 3 at q = (1/9, 0, −1/7), ×2, 21 cm⁻¹, 2.5 km/s, 6.1 ps, 1.9%. The modes nearest Γ also stand for the longer waves that the mesh misses, so their shares, and those of the lowest frequencies, depend on the mesh. The four-phonon rates are sampled at random, so the lifetime and share of a mode that is scattered mostly that way can be far off.", "It would be 32% higher without four-phonon scattering, the same with one isotope of each element, and the same by relaxation times. Tunnelling between modes gives 59% of it, or 0.18 W/(m K), which is left out of the shares of the heat above. Our own correction for the longest sound waves, which phono3py's mesh samples poorly, gives 6% of the conductivity. In grains of 100 nm, whose walls scatter every phonon, it is 0.29 W/(m K), or 97% as much. That includes 0.18 W/(m K) of tunnelling, which was calculated again with the walls' scattering added to the modes' widths. Of the heat in those grains, tunnelling aside, half is carried below 21 cm⁻¹ and nine tenths below 105, and the lowest three branches carry 67%. With tunnelling, the conductivity within such a grain is 0.31 W/(m K) along a, 0.29 along b and 0.27 along c. Tunnelling isn't calculated again for the mean values without four-phonon scattering and with one isotope of each element, but is held at 0.18 W/(m K).", "By the fitted force constants, the lowest optical mode at Γ is 29 cm⁻¹, with 77% of its kinetic energy on Hg (77% on Hg2); and the lowest mode of the waves that double the cell, at q = (0, 1/2, 1/2), is 15 cm⁻¹, with 44% of its kinetic energy on Hg (44% on Hg2), 22% on Cs, 21% on S and 13% on Ge. Under 40 cm⁻¹ the fit can be off by tens of cm⁻¹, and can hide a weak instability. A mode can be low because its atoms are heavy, so these shares needn't show which atom is held most loosely.", "At 600 K its phonons are strongly damped. Heat then also shifts their frequencies, which is left out, and can change the value by a third or more.", "A separate calculation of its harmonic spectrum, by frozen waves, found no imaginary mode at its own wavevectors."]}, "run_times": {"this_property": ["Drawing of randomly displaced supercells: 2 s on 4 vCPUs (AMD EPYC).", "r²SCAN+rVV10 single point, 146 runs: from 7 s (45 atoms, 4 k-points) to 30 s (75 atoms, 6 k-points) on 16 vCPUs, summing to 35 min.", "r²SCAN DFPT permittivity and Born charges with their ground state (15 atoms, 48 k-points, further k-points of its own for the field's response): 60 s on 16 vCPUs (AMD EPYC).", "phono3py and FourPhonon, phonon Boltzmann transport with three-phonon scattering and randomly sampled four-phonon processes, after a fit of force constants to given forces (15 atoms, 567 three-phonon q-points): 11 min on 16 vCPUs (AMD EPYC).", "Together these used 13 vCPU-hours."]}}